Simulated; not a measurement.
{"formula": "Ti2TaW", "space_group": "Imma", "property": "optical response and colour of a metal", "method": {"name": "r²SCAN", "program": "dft", "known_error": "In our tests on 21 metals, its reflectance near 633 nm missed the measured one by 4 percentage points in the median, but by 19 to 28 in copper, TiN and AuAl₂, and in an earlier test by 38 in VN."}, "notes": ["The spectrum is that of independent particles, without local fields or spin–orbit coupling. The free electrons' damping isn't calculated, but taken as 0.1 eV. The transitions between bands are smeared by 0.1 eV, and their lifetimes, which would smooth peaks and dips, are left out.", "A reflectance is a flat surface's at normal incidence, and the colour is that of its mirror reflection in daylight. They and ε are means over polarisations. The film is free-standing and has that mean ε, and the sunlight is AM1.5G. The sphere is far smaller than the wavelength, and a value for a range is a mean over photon energy.", "These are the figures of the magnetic order that is given, and can change much with that order. The plasma energy and colour can be far off if the moments are false.", "The lowest plasmon is taken as the first energy at which ε₁ rises through zero with an ε₂ under 2, or under 5 if that zero is sharp. The strongest peak of energy loss can lie far higher. Over 8 eV ε₁ often grazes zero, so the plasmon can be many eV wide, and another zero could have counted. Its energy hasn't been tested against measurement.", "The remaining notes are on the crystal's structure and ground state.", "r²SCAN can give a metal moments that are too large, or that the real one lacks, and can choose the wrong order."], "caution": "The crystal's structure or ground state is in some doubt; see the notes after the results.", "structure": {"cell": {"a": 4.541, "b": 4.594, "c": 13.061}, "sites": [["Ti", "4e", 0, 0.25, 0.1799], ["Ti", "4e", 0, 0.25, 0.6825], ["Ta", "4e", 0, 0.25, 0.9412], ["W", "4e", 0, 0.25, 0.4412]], "relaxed_in": "r²SCAN", "starting_structure": "a calculated one from the Alexandria database"}, "values": {"unscreened_plasma_energy_of_free_electrons_eV": 5.02, "least_unscreened_plasma_energy_over_polarisations_eV": 3.57, "polarisation_of_plasmon_and_onset": "along b", "lowest_plasmon_eV": 14.27, "interband_onset_eV": null, "reflectance_percent": {"450 nm": 48, "550 nm": 49, "633 nm": 53, "650 nm": 55}, "permittivity_at_633_nm": {"ε1": -1.9, "ε2": 18}, "interband_ε2": {"0.5 eV": 75, "0.75 eV": 53, "1 eV": 32, "1.25 eV": 24, "1.5 eV": 22, "2 eV": 17, "3 eV": 17, "5 eV": 15}, "plasmonic_quality_−ε1/ε2_at_633_nm": 0.11, "colour_CIELAB": {"L*": 76, "a*": 2, "b*": 1, "C*": 3}, "sunlight_absorbed_by_an_opaque_piece_percent": 39, "daylight_through_a_10_nm_film_percent": 26, "width_of_hyperbolic_range_eV": 0.0, "absorption_of_a_small_sphere_in_water_um2_per_um3": {"400 to 700 nm": 14, "700 to 1350 nm": 5.3}, "mean_interband_ε2_from_800_to_2500_nm": 38}, "ground_state": {"method": "r²SCAN", "program": "dft", "energy_above_hull_meV_per_atom": 106, "magnetic_order": "ferromagnetic", "kind_of_order_is_decided_in_this_method": false}, "notes_on_the_results": {"notes": ["The free electrons' plasma energy is 5.02 eV (5.5 along a, 5.7 along b and 3.6 along c). The plasmon is given for light polarised along b, where the crystal conducts best. That polarisation's ε₁ first rises through zero at 2.01 eV, but with an ε₂ of 15 that is too damped to count as a plasmon. The lowest zero that is sharp, or has little loss, is the plasmon at 14.27 eV.", "For light polarised along b, the ε₂ of the transitions between bands is already over 1 at 0.3 eV, the lowest energy that is looked at, so no onset is given. A clear window, in which it stays under 1 just above the plasmon, is looked for only where the plasmon lies under 5 eV.", "At 633 nm, depending on the polarisation, it reflects 51% along a, 50% along b and 59% along c, a contrast of 9 points.", "The absorption of a small sphere of it in water has no strong, clear peak between 0.5 and 5 eV, but rises to 36 μm² per μm³ by 5 eV. The sphere's plasmon needs ε₁ near −3.5 and a small ε₂.", "From 3.91 eV to 4.36 eV, ε₁ is negative for one polarisation and positive for another, and that is the widest of several such stretches. But to count as hyperbolic it has to be larger in size than ε₂ in both, and no such range is 0.05 eV wide. Within that stretch it comes nearest at 4.16 eV, where ε is −1.2 + 16i along a, −0.71 + 16i along b and 1.7 + 17i along c.", "The remaining notes are on the crystal's structure and ground state.", "The crystal's relaxation began in space group C2/m with 8 atoms in the primitive cell, and ended within 0.03 Å of the higher symmetry of space group Imma.", "The magnetic order is undecided, since the lowest states are too close to rank with confidence."]}, "run_times": {"this_property": ["r²SCAN single point with independent-particle optics (8 atoms, 720 k-points, 180-point k-mesh for the optics, 136 bands, k·p interpolation between the k-points, spin-polarised): 1.8 min on 16 vCPUs (Intel Xeon)."]}}